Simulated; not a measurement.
{"formula": "CaAuGa", "space_group": "Pnma", "property": "optical response and colour of a metal", "method": {"name": "r²SCAN", "program": "dft", "known_error": "In our tests on 21 metals, its reflectance near 633 nm missed the measured one by 4 percentage points in the median, but by 19 to 28 in copper, TiN and AuAl₂, and in an earlier test by 38 in VN."}, "notes": ["The spectrum is that of independent particles, without local fields or spin–orbit coupling. The free electrons' damping isn't calculated, but taken as 0.1 eV. The transitions between bands are smeared by 0.1 eV, and their lifetimes, which would smooth peaks and dips, are left out.", "A reflectance is a flat surface's at normal incidence, and the colour is that of its mirror reflection in daylight. They and ε are means over polarisations. The film is free-standing and has that mean ε, and the sunlight is AM1.5G. The sphere is far smaller than the wavelength, and a value for a range is a mean over photon energy. The dip is the lowest clear local minimum from 390 to 750 nm, and its place is only rough.", "r²SCAN puts the filled d bands of Au too high, so any transitions from them begin too low, in a true metal by some tenths of an eV.", "The lowest plasmon is taken as the first energy at which ε₁ rises through zero with an ε₂ under 2, or under 5 if that zero is sharp. The strongest peak of energy loss can lie far higher. Over 8 eV ε₁ often grazes zero, so the plasmon can be many eV wide, and another zero could have counted. Its energy hasn't been tested against measurement.", "The remaining notes are on the crystal's structure and ground state.", "A real form can lie above another if it is made at high pressure or temperature. DFT can also misrank two forms, as r²SCAN puts rutile above anatase, and hcp Co above bcc."], "caution": "The crystal's structure or ground state is in some doubt; see the notes after the results.", "structure": {"cell": {"a": 7.298, "b": 4.548, "c": 7.666}, "sites": [["Ca", "4c", 0.0062, 0.25, 0.1994], ["Au", "4c", 0.2956, 0.25, 0.907], ["Ga", "4c", 0.1802, 0.25, 0.5802]], "relaxed_in": "r²SCAN", "starting_structure": "a measured one from the Crystallography Open Database"}, "values": {"unscreened_plasma_energy_of_free_electrons_eV": 4.1, "least_unscreened_plasma_energy_over_polarisations_eV": 3.23, "polarisation_of_plasmon_and_onset": "along b", "lowest_plasmon_eV": 12.42, "interband_onset_eV": null, "reflectance_percent": {"450 nm": 58, "550 nm": 54, "633 nm": 50, "650 nm": 51}, "permittivity_at_633_nm": {"ε1": 0.37, "ε2": 15}, "dip_in_reflectance": {"wavelength_nm": 620, "reflectance_percent": 49}, "interband_ε2": {"0.5 eV": 70, "0.75 eV": 42, "1 eV": 28, "1.25 eV": 22, "1.5 eV": 15, "2 eV": 15, "3 eV": 8.7, "5 eV": 6.0}, "colour_CIELAB": {"L*": 78, "a*": -2, "b*": -4, "C*": 5}, "sunlight_absorbed_by_an_opaque_piece_percent": 39, "daylight_through_a_10_nm_film_percent": 26, "width_of_hyperbolic_range_eV": 0.0, "absorption_of_a_small_sphere_in_water_um2_per_um3": {"400 to 700 nm": 20, "700 to 1350 nm": 6.8}, "mean_interband_ε2_from_800_to_2500_nm": 32}, "ground_state": {"method": "r²SCAN", "program": "dft", "energy_above_hull_meV_per_atom": 7, "magnetic_order": "none"}, "notes_on_the_results": {"notes": ["The free electrons' plasma energy is 4.10 eV (3.2 along a, 4.6 along b and 4.4 along c). The plasmon is given for light polarised along b, where the crystal conducts best. That polarisation's ε₁ first rises through zero at 1.96 eV, but with an ε₂ of 11 that is too damped to count as a plasmon. The lowest zero that is sharp, or has little loss, is the plasmon at 12.42 eV.", "Up to 8 eV, the mean ε₂ of the transitions between bands has a local peak of 18 at 2.2 eV. For light polarised along b, the ε₂ of the transitions between bands is already over 1 at 0.3 eV, the lowest energy that is looked at, so no onset is given. A clear window, in which it stays under 1 just above the plasmon, is looked for only where the plasmon lies under 5 eV.", "At 633 nm, by axis, ε is 5.6 + 19i along a, −0.07 + 11i along b and −4.4 + 13i along c. Depending on the polarisation, it reflects 49% along a, 45% along b and 55% along c, a contrast of 10 points.", "The absorption of a small sphere of it in water has no strong, clear peak between 0.5 and 5 eV, but rises to 71 μm² per μm³ by 5 eV. The sphere's plasmon needs ε₁ near −3.5 and a small ε₂.", "From 3.53 eV to 5.09 eV, ε₁ is negative for one polarisation and positive for another, and that is the widest of several such stretches. But to count as hyperbolic it has to be larger in size than ε₂ in both, and no such range is 0.05 eV wide. Within that stretch it comes nearest at 3.88 eV, where ε is −2.7 + 6.2i along a, 0.98 + 6.4i along b and −2.2 + 4.1i along c.", "The remaining notes are on the crystal's structure and ground state.", "The crystal lies 7 meV per atom above another structure of this formula, one built by analogy with a form of AcAuGa, in space group Imm2."]}, "run_times": {"this_property": ["r²SCAN single point with independent-particle optics (12 atoms, 224 k-points, 93 empty bands): 38 min on 4 vCPUs (AMD EPYC)."]}}